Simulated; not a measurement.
{"formula": "Cu2InF6", "space_group": "P-1", "property": "electric field gradients and quadrupole couplings", "method": {"name": "r²SCAN+U (U = 3 eV on Cu)", "program": "dft", "known_error": "In our tests on 74 crystals, none a known magnet or with a U, 83 quadrupole couplings lay typically 10% from the measured ones, but small ones can be far off, and in four salts with nearly degenerate d orbitals Fe's Mössbauer splittings were mostly 1.6 to 3 times too large."}, "notes": ["The gradients are for atoms at rest. Vzz is the tensor's principal value of largest size. A coupling is the size of eQVzz/h, for the isotope's tabulated quadrupole moment Q (Stone, IAEA, INDC(NDS)-0833, 2021). A site's number counts its element's sites in the structure's order.", "Spin–orbit coupling is left out, which can move the gradients at and beside In. In our tests it moved some heavy elements' by next to nothing, and Bi's in Bi₂Se₃ by over half.", "The gradients are those of the magnetic state, whose order, uneven filling of the orbitals or slight distortion can give a site a gradient or an asymmetry that the structure's symmetry forbids. Where it makes a site's atoms differ, the largest is given. An NQR line leaves out the hyperfine field of that order, which would split it.", "The remaining notes are on the crystal's structure and ground state.", "In our tests on five chlorides and bromides, the gap in r²SCAN with a U was up to 1.5 eV too narrow. We have tested no fluoride, whose gap may be several eV too narrow.", "r²SCAN+U can choose the wrong magnetic order, or give one to a crystal that really has none.", "With a U, an order of the d orbitals can distort a crystal far more than it really does."], "caution": "Some of these results are doubtful; see the notes after them.", "structure": {"cell": {"a": 5.713, "b": 5.819, "c": 7.983, "alpha": 109.36, "beta": 93.84, "gamma": 108.88}, "sites": [["Cu", "2i", 0.2433, 0.6204, 0.1845], ["Cu", "2i", 0.3911, 0.7028, 0.6744], ["In", "1a", 0, 0, 0], ["In", "1b", 0, 0, 0.5], ["F", "2i", 0.0109, 0.1152, 0.7784], ["F", "2i", 0.0999, 0.6815, 0.8714], ["F", "2i", 0.1824, 0.7365, 0.4809], ["F", "2i", 0.3211, 0.3284, 0.5448], ["F", "2i", 0.356, 0.2898, 0.1378], ["F", "2i", 0.4867, 0.0655, 0.7881]], "relaxed_in": "r²SCAN+U (U = 3 eV on Cu)", "starting_structure": "a calculated one from the Alexandria database"}, "values": {"sites": {"Cu1": {"Vzz_1e21_V_per_m2": -3.1, "asymmetry": 0.56, "Vzz_axis": "at 22° to its shortest bond (to F)", "isotope": "63Cu", "quadrupole_coupling_size_MHz": 16.5, "highest_NQR_line_MHz": 8.66}, "Cu2": {"Vzz_1e21_V_per_m2": -15.5, "asymmetry": 0.5, "Vzz_axis": "at 88° to its shortest bond (to F)", "isotope": "63Cu", "quadrupole_coupling_size_MHz": 82.5, "highest_NQR_line_MHz": 42.9}, "In1": {"Vzz_1e21_V_per_m2": -6.8, "asymmetry": 0.74, "isotope": "115In", "quadrupole_coupling_size_MHz": 127, "highest_NQR_line_MHz": 20.2}, "In2": {"Vzz_1e21_V_per_m2": -5.33, "asymmetry": 0.63, "isotope": "115In", "quadrupole_coupling_size_MHz": 99.5, "highest_NQR_line_MHz": 16.0}, "F1": {"Vzz_1e21_V_per_m2": 10.8, "asymmetry": 0.41}, "F2": {"Vzz_1e21_V_per_m2": -6.54, "asymmetry": 0.8}, "F3": {"Vzz_1e21_V_per_m2": 9.27, "asymmetry": 0.83}, "F4": {"Vzz_1e21_V_per_m2": 9.76, "asymmetry": 0.65}, "F5": {"Vzz_1e21_V_per_m2": 8.49, "asymmetry": 0.94}, "F6": {"Vzz_1e21_V_per_m2": 13.6, "asymmetry": 0.29}}}, "ground_state": {"method": "r²SCAN+U", "program": "dft", "energy_above_hull_meV_per_atom": 89, "magnetic_order": "ferromagnetic", "kind_of_order_is_decided_in_this_method": false}, "notes_on_the_results": {"notes": ["By Löwdin's projections, Cu1's d orbitals hold 9.78 electrons, and dxy + dx²−y² − (dxz + dyz)/2 − dz² is +0.12, with z along the axis of Vzz; Cu2's d orbitals hold 9.29 electrons, and dxy + dx²−y² − (dxz + dyz)/2 − dz² is −0.62, with z along the axis of Vzz. These counts move charge from anions to cations, so they compare only between sites with like neighbours, and to about 0.03 electron. A positive imbalance makes Vzz more positive, but uneven p orbitals, which aren't counted, often outweigh it.", "Where the asymmetry is near 1, Vzz's sign and axis say little.", "The remaining notes are on the crystal's structure and ground state.", "The crystal's relaxation began in space group C2/m with 9 atoms in the primitive cell, and didn't keep that symmetry.", "The lowest calculated mixture of competing phases rests on the fitted energy of Cu, with which that metal's compounds are usually off by 0.1 eV for each of its atoms, and seldom by over 0.3. Alloys and other metal-rich compounds of Cu are left out in r²SCAN+U, and one of them might lower the mixture.", "The magnetic order is undecided, since the lowest states are too close to rank with confidence.", "The gap depends on the order: in r²SCAN+U and on the same k-points, another state, with opposed spins and no net moment, has a gap that is 0.06 eV wider.", "The electrons with a U may settle in several states, and this is the lowest that a search found in this cell."]}, "run_times": {"this_property": ["r²SCAN+U single point with electric field gradients (36 atoms, 288 k-points, spin-polarised): 20 min on 16 vCPUs (AMD EPYC).", "r²SCAN+U single point (36 atoms, 288 k-points, spin-polarised): 5.6 min on 32 vCPUs (Intel Xeon).", "Together these used 8.3 vCPU-hours."]}}